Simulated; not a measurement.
{"formula": "V6PdGa", "space_group": "Pm-3", "property": "magnetic ordering temperature, exchange couplings and magnons", "method": {"name": "r²SCAN linear response, with a classical Monte Carlo", "program": "The DFT code and UppASD 6.0.2"}, "notes": ["The spins are turned slightly, with all the electrons free to relax, and the energy is mapped on E = −Σ J e·e over pairs of unit vectors, so a positive J favours parallel spins.", "The response is on a k-mesh of 864 points, with 92 empty bands and a smearing of 0.1 eV.", "The model leaves out anisotropy, which can hold a collinear order against a small gain.", "The Curie–Weiss temperature is much rougher than an ordering temperature, and can have the wrong sign where couplings compete.", "A coupling's neighbours are the number of such pairs that an atom of its first site has, on average.", "The remaining notes are on the crystal's structure and ground state.", "r²SCAN can give a metal moments that are too large, or that the real one lacks, and can choose the wrong order."], "caution": "Some of these results are doubtful; see the notes after them.", "structure": {"cell": {"a": 4.794}, "sites": [["V", "6f", 0.2494, 0, 0.5], ["Pd", "1a", 0, 0, 0], ["Ga", "1b", 0.5, 0.5, 0.5]], "relaxed_in": "r²SCAN", "starting_structure": "a calculated one, made by putting other elements into a structure from the Materials Project or the Crystallography Open Database and relaxing it with the learned potential PET-OMat"}, "values": {"neel_temperature_K": null, "mean_field_temperature_K": null, "curie_weiss_temperature_K": 11, "model_keeps_the_order": false, "magnon_bandwidth_meV": null, "mean_spins_with_what_they_induce_μB": {"V": 1.11}, "chief_couplings": [{"pair": "V–V", "distance_Å": 2.4, "neighbours": 1, "spins": "opposed", "J_meV": -40.4}, {"pair": "V–V", "distance_Å": 2.4, "neighbours": 1, "spins": "opposed", "J_meV": -26.2}, {"pair": "V–V", "distance_Å": 2.94, "neighbours": 2, "spins": "opposed", "J_meV": -5.4}, {"pair": "V–V", "distance_Å": 2.94, "neighbours": 2, "spins": "parallel", "J_meV": -4.0}, {"pair": "V–V", "distance_Å": 2.94, "neighbours": 4, "spins": "half opposed", "J_meV": -1.1}, {"pair": "V–V", "distance_Å": 4.48, "neighbours": 16, "spins": "half opposed", "J_meV": {"from": -3.9, "to": 4.0}}, {"pair": "V–V", "distance_Å": 4.79, "neighbours": 2, "spins": "parallel", "J_meV": 7.9}, {"pair": "V–V", "distance_Å": 4.79, "neighbours": 4, "spins": "parallel", "J_meV": 1.2}, {"pair": "V–V", "distance_Å": 5.36, "neighbours": 8, "spins": "opposed", "J_meV": {"from": -3.3, "to": 6.3}}, {"pair": "V–V", "distance_Å": 7.19, "neighbours": 10, "spins": "opposed", "J_meV": {"from": -4.1, "to": 3.2}}, {"pair": "V–V", "distance_Å": 7.39, "neighbours": 24, "spins": "half opposed", "J_meV": {"from": 0.0, "to": 2.3}}]}, "ground_state": {"method": "r²SCAN", "program": "dft", "energy_above_hull_meV_per_atom": 21, "magnetic_order": "antiferromagnetic"}, "notes_on_the_results": {"notes": ["With all its spins parallel, the crystal lies 14 meV per spin above this order in r²SCAN, which is far less than in the model. So its spins don't follow the model, and none of these values can be relied on.", "In this calculation it is a metal.", "All of one atom's couplings add up to: V +86.7 meV. In such a sum each counts as positive where it favours this order. The model fades them out between 7 and 14 Å, and each sum is of the faded ones, though the chief couplings are given whole. In the model, parallel spins lie 41 meV per spin above this order, with the structure held.", "Cooled in UppASD, the model ends in a spiral or canted state, 0.40 meV per spin below this order. That gain is 0.9% of the cooled state's energy. In that state the V–V pairs at 4.48 Å that are opposed in this order have a mean cosine of 0.00, and the V–V pairs at 5.36 Å that are opposed in this order have a mean cosine of 0.00.", "In a classical Monte Carlo (UppASD) the cooled state orders at 81 K, against 333 K in mean field. Since that state isn't the collinear order that was calculated, neither of its temperatures is given as a value. Couplings from small turns may not hold so far from the calculated order, so they suggest only that turning some spins would lower it. Moments this small change their size as they turn, which the model leaves out, so the temperatures may be wrong by a factor of two or more.", "The remaining notes are on the crystal's structure and ground state.", "In its magnetic order, a distortion strains the crystal by up to 0.6% and shifts atoms by up to 0.01 Å, which is averaged out in the structure that is given."]}, "run_times": {"this_property": ["r²SCAN single point (8 atoms, 128 k-points, spin-polarised, light settings): 11 s on 4 vCPUs (AMD EPYC).", "r²SCAN single point with exchange couplings (8 atoms, 864 k-points, spin-polarised): 48 min on 16 vCPUs (AMD EPYC).", "UppASD, classical Heisenberg Monte Carlo temperature scan with the model's ground state (6 spins and 1,950 couplings per cell, supercells of some thousands of spins): 78 s on 16 vCPUs (AMD EPYC).", "Together these used 13 vCPU-hours."]}}